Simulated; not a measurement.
{"formula": "NbPd4Pt2", "space_group": "P1", "property": "relaxed structure and formation energy", "method": {"name": "r²SCAN", "program": "dft", "known_error": "On alloys and other crystals with few anions or none in our tests, it missed measured formation enthalpies by 0.05 eV per atom and volumes by 1.5% on average. Its competing phases and elements may have used any of our builds. Put on one zero, their energies agreed within 0.13 meV per atom in nine of ten, but about one magnetic run in fifty ended in another state."}, "notes": ["A learned potential took the relaxation's first steps, and DFT finished it. No distortion of lower symmetry was looked for, except any that an order of spins or orbitals brings, so the crystal may be unstable against one.", "The values with spin–orbit coupling rest on a further run, with no atom moved. All the others leave it out.", "The hull is built from a list of measured and predicted phases of these elements, in the same method. Most of those were relaxed by a learned potential and then loosely by DFT, which in a few left the potential's cell as it was.", "In our tests the cohesive energies of 22 transition metals missed by 0.4 eV per atom on average, and a compound carries its elements' errors in proportion.", "The states at the Fermi level are averaged over about 0.1 eV.", "A label such as Nb1 counts that element's sites, in the structure's order.", "The formation energy is relative to bcc Nb, fcc Pd (ferromagnetic in r²SCAN, unlike the real metal; the moments lower that metal by about 10 meV per Pd atom) and fcc Pt.", "Our list of phases has no other structure of this formula, so none was compared."], "values": {"formation_energy_eV_per_atom": -0.325, "energy_above_hull_meV_per_atom": 95, "cohesive_energy_eV_per_atom": 5.21, "band_gap_eV": 0.0, "states_at_fermi_level_per_eV_per_atom": 0.6, "unenhanced_sommerfeld_coefficient_mJ_per_K2_per_mol_of_atoms": 1.41, "density_g_per_cm3": 13.99, "volume_Å3_per_atom": 15.41, "magnetic_order": "none", "formation_energy_with_spin_orbit_eV_per_atom": -0.317, "band_gap_with_spin_orbit_eV": 0.0, "states_at_fermi_level_with_spin_orbit_per_eV_per_atom": 0.62, "dimensions_of_bonding": 3, "is_polar": true, "nearest_neighbours_Å": {"Nb–Pd": 2.64, "Nb–Pt": 2.66, "Pd–Pd": 2.68}, "neighbours": {"Nb1 and Nb2": "8 Pd at 2.64 to 2.86 Å, 3 Pt at 2.66 to 2.73 Å and 1 Nb at 3.27 Å [anticuboctahedron]", "Pd1, Pd4 and Pd5": "2 Nb at 2.64 to 2.83 Å, 7 Pd at 2.71 to 3.06 Å and 3 Pt at 2.75 to 3.13 Å", "Pd2": "7 Pd at 2.71 to 3.06 Å, 4 Pt at 2.72 to 2.88 Å and 1 Nb at 2.73 Å [anticuboctahedron]", "Pd3": "6 Pd at 2.71 to 2.87 Å, 3 Nb (1 at 2.72, 1 at 2.79 and 1 at 2.84 Å) and 3 Pt (1 at 2.81, 1 at 2.85 and 1 at 2.88 Å) [anticuboctahedron]", "Pd6": "5 Pd at 2.68 to 2.88 Å, 3 Nb (1 at 2.70, 1 at 2.82 and 1 at 2.86 Å) and 4 Pt at 2.73 to 2.86 Å [anticuboctahedron]", "Pd7": "6 Pd at 2.68 to 3.06 Å, 1 Nb at 2.73 Å and 5 Pt at 2.75 to 2.89 Å [anticuboctahedron]", "Pd8": "2 Nb at 2.70 and 2.73 Å, 7 Pd at 2.76 to 2.88 Å and 3 Pt (1 at 2.76, 1 at 2.77 and 1 at 2.84 Å) [anticuboctahedron]", "Pt1": "2 Nb at 2.66 and 2.73 Å, 7 Pd at 2.72 to 3.13 Å and 3 Pt (1 at 2.78, 1 at 2.88 and 1 at 2.90 Å)", "Pt2": "2 Nb at 2.70 and 2.71 Å, 7 Pd at 2.75 to 2.88 Å and 3 Pt (2 at 2.76 and 1 at 2.90 Å) [anticuboctahedron]", "Pt3 and Pt4": "1 Nb at 2.70 Å, 7 Pd at 2.75 to 2.91 Å and 4 Pt at 2.76 to 2.88 Å [anticuboctahedron]"}, "lowest_mixture_of_other_formulas": [{"formula": "Nb2Pd5Pt5", "space_group": "C2/m", "share_of_atoms": 0.571, "formation_energy_eV_per_atom": -0.496, "structure_is_from": "Alexandria"}, {"formula": "NbPd8", "space_group": "I4/mmm", "share_of_atoms": 0.214, "formation_energy_eV_per_atom": -0.299, "structure_is_from": "OQMD"}, {"formula": "NbPd6Pt2", "space_group": "C2/m", "share_of_atoms": 0.214, "formation_energy_eV_per_atom": -0.337, "structure_is_from": "Alexandria"}], "energy_above_that_mixture_meV_per_atom": 95}, "structure": {"cell": {"a": 5.424, "b": 6.55, "c": 7.314, "alpha": 116.01, "beta": 98.58, "gamma": 104.54}, "sites": [["Nb", "1a", 0, 0, 0], ["Nb", "1a", 0.2705, 0.7004, 0.6519], ["Pd", "1a", 0.1032, 0.598, 0.9479], ["Pd", "1a", 0.4273, 0.4061, 0.1224], ["Pd", "1a", 0.5313, 0.009, 0.087], ["Pd", "1a", 0.5779, 0.5572, 0.852], ["Pd", "1a", 0.6943, 0.1406, 0.7998], ["Pd", "1a", 0.7327, 0.6843, 0.561], ["Pd", "1a", 0.8417, 0.2936, 0.5269], ["Pd", "1a", 0.961, 0.436, 0.2373], ["Pt", "1a", 0.1652, 0.094, 0.7014], ["Pt", "1a", 0.3057, 0.262, 0.4115], ["Pt", "1a", 0.3953, 0.8519, 0.3775], ["Pt", "1a", 0.8719, 0.8483, 0.2742]], "relaxed_in": "r²SCAN", "before_relaxation": {"source": "a calculated one from the Alexandria database", "space_group": "P1", "cell": {"a": 5.458, "b": 6.615, "c": 7.388, "alpha": 116.25, "beta": 98.28, "gamma": 104.59}, "sites": [["Nb", "1a", 0, 0, 0], ["Nb", "1a", 0.2679, 0.7033, 0.655], ["Pd", "1a", 0.103, 0.5962, 0.9506], ["Pd", "1a", 0.4282, 0.4071, 0.1236], ["Pd", "1a", 0.5298, 0.0094, 0.09], ["Pd", "1a", 0.5781, 0.5584, 0.8519], ["Pd", "1a", 0.6913, 0.1421, 0.8027], ["Pd", "1a", 0.7323, 0.6867, 0.5614], ["Pd", "1a", 0.8382, 0.2945, 0.5287], ["Pd", "1a", 0.9607, 0.437, 0.2395], ["Pt", "1a", 0.1631, 0.0987, 0.7019], ["Pt", "1a", 0.3038, 0.2642, 0.4128], ["Pt", "1a", 0.3943, 0.8539, 0.3799], ["Pt", "1a", 0.8712, 0.8489, 0.2747]]}}, "notes_on_the_results": {"notes": ["No lower state came from starting with parallel or opposed spins."]}, "run_times": {"relaxation_and_ground_state": ["The learned potential PET-MAD, first guess at the structure, which DFT may not use (14 atoms): 13 s on 4 vCPUs (Intel Xeon).", "r²SCAN single point (14 atoms, 45 k-points, spin-polarised): 46 s on 4 vCPUs (Intel Xeon).", "r²SCAN single point, 12 runs (14 atoms): from 15 s (175 k-points, spin-polarised, light settings) to 68 s (441 k-points) on 16 vCPUs, summing to 7.4 min.", "r²SCAN relaxation (14 atoms, 175 k-points, 5 steps): 19 s on 16 vCPUs (AMD EPYC).", "r²SCAN single point with band energies (14 atoms, 240 k-points, bands at 535 k-points): 2.2 min on 16 vCPUs (Intel Xeon).", "r²SCAN single point with density of states (14 atoms, 96 k-points, 768-point k-mesh for the density of states): 45 s on 16 vCPUs (Intel Xeon).", "r²SCAN+SOC single point with density of states (14 atoms, 96 k-points, 768-point k-mesh for the density of states): 5.5 min on 16 vCPUs (Intel Xeon).", "Together these used 4.4 vCPU-hours."]}}